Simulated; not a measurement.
{"material": "amorphous Zn₇₆Hf₂₄ oxide", "nominal_atomic_percent": {"Hf": 10.71, "O": 55.36, "Zn": 33.93}, "how_its_cells_were_made": "The learned potential PET-MAD-S 1.6 cooled 6 melts of about 102 atoms (starting temperature 3800 to 4300 K) at 84 to 95 K/ps, with its pressure corrected to DFT's, to 45% of their starting temperature, and then to 300 K in a few ps. VASP, in r²SCAN+rVV10 without spin, then relaxed each glass's atoms and volume at 0 K. Springs kept the hot anions from pairing. So fast a quench leaves more disorder than a real glass has, and the composition may really crystallise or unmix.", "cells": 6, "density": {"method": "The volume that VASP's r²SCAN+rVV10 gave after the learned potential's quench.", "known_error": "It was 4% from the measured density (root mean square) in 45 oxide glasses and dense films.", "g_per_cm3": 6.67}, "thermal_conductivity": {"method": "Calculated by the harmonic theory of Allen and Feldman, in r²SCAN+rVV10 without spin, by our plane-wave PAW DFT code. That relaxed each cell's atoms again at its volume, to 0.003 eV/Å, and found its force constants by perturbation theory, at 500 eV and Γ. They were interpolated to 4×4×4 wavevectors, with the long-ranged forces of the Born charges. A mode's diffusivity sums its couplings to the others by the heat flux, and we gave that sum's delta function a Gaussian's standard deviation of 0.89 to 0.93 meV, which is four spacings of the lower half of the modes. The modes have Bose–Einstein statistics, and the structure is frozen at every temperature. Anharmonicity, the long free paths of sound waves, any electrons' heat and a film's interfaces are left out.", "known_error": "It usually reads low, and it failed its check on films. For about 55 bulk oxide glasses at room temperature, it gave a median 0.8 of the measured value, and 0.65 to 1.1 for eight in ten. About a quarter of those were measured as diffusivities, which we multiplied by our own heat capacities. For 19 oxide and nitride films the median was 0.8 too, but that range was 0.5 to 1.6, and it predicted the changes between one laboratory's films no better than assuming none. In–Zn and In–Ga–Zn oxides read 0.45 to 0.75, and no oxide of Hf or Zr could be checked. Other temperatures are nearly unchecked, and the cold values can be much lower still, as Si₃N₄'s was at 100 K.", "numerical_tests": "In tests on three to fourteen oxide cells each, other k-points, a higher cutoff or HSE06 moved the value at 300 K by under 2%. Twice the atoms moved Al₂O₃'s by 2%, and SiO₂'s by −1 ± 8%. VASP's force constants, with our own sum, agreed within 3% in two cells.", "at_300_k_w_per_m_k": 0.741, "its_standard_error_over_the_cells": 0.01, "by_cell_at_300_k_w_per_m_k": {"1": 0.703, "2": 0.756, "3": 0.725, "4": 0.715, "5": 0.787, "6": 0.759}, "thermal_diffusivity_at_300_k_mm2_per_s": 0.28, "by_temperature_w_per_m_k": {"100 K": 0.425, "150 K": 0.551, "200 K": 0.638, "250 K": 0.699, "300 K": 0.741, "400 K": 0.792, "500 K": 0.819, "600 K": 0.835}}, "minimum_thermal_conductivity": {"method": "Cahill and Pohl's formula, for comparison, with the speeds of sound from Voigt's averages of VASP's r²SCAN+rVV10 elastic constants. For those a learned potential proposed how the ions follow a strain.", "known_error": "For about 75 oxides and nitrides, the value at 300 K was a median 1.0 times the measured one, and 0.7 to 1.6 for eight in ten. Such cells' Young's moduli average about a fifth under the measured ones, so the speeds are probably a tenth low.", "longitudinal_and_transverse_speeds_km_per_s": [4.75, 2.32], "at_300_k_w_per_m_k": 0.88, "at_high_temperature_w_per_m_k": 0.97}, "thermodynamics": {"method": "Our harmonic sums over the same r²SCAN+rVV10 modes of our DFT code, at constant volume.", "known_error": "They weren't checked against measurements. They leave out anharmonicity, expansion, the glass transition and the configurational entropy.", "heat_capacity_j_per_g_k": {"100 K": 0.19, "150 K": 0.267, "200 K": 0.325, "250 K": 0.367, "300 K": 0.396, "400 K": 0.433, "500 K": 0.454, "600 K": 0.466}, "vibrational_entropy_at_300_k_j_per_k_and_mole_of_atoms": 23.4, "zero_point_energy_mev_per_atom": 59.4}, "vibrations": {"method": "Our sums over the same harmonic r²SCAN+rVV10 modes and Allen–Feldman diffusivities of our DFT code, with the cells pooled. A participation ratio is 1 where all atoms share a mode's energy equally.", "known_error": "They weren't checked against measurements. In four cells of various glasses, VASP's wavenumbers agreed within about 5 cm⁻¹ (root mean square). So small a cell describes the lowest band poorly, and overstates a localised mode's participation ratio.", "columns": ["per cent of the modes", "their mean diffusivity in mm²/s", "per cent of the conductivity at 300 K", "their mean participation ratio at Γ", "per cent of the infrared intensity at Γ, by the Born charges of every cell"], "by_wavenumber_per_cm": {"0 to 50": [2.5, 0.683, 7.5, 0.21, 0.2], "50 to 100": [11.5, 0.371, 19.0, 0.29, 1.0], "100 to 150": [13.3, 0.327, 18.9, 0.33, 1.8], "150 to 200": [9.7, 0.316, 12.9, 0.38, 3.2], "200 to 250": [8.7, 0.253, 8.9, 0.37, 5.2], "250 to 300": [7.1, 0.19, 5.3, 0.34, 10.0], "300 to 350": [5.4, 0.192, 3.8, 0.25, 13.9], "350 to 400": [6.1, 0.207, 4.3, 0.23, 17.5], "400 to 450": [6.3, 0.234, 4.7, 0.26, 15.2], "450 to 500": [6.6, 0.237, 4.6, 0.25, 11.0], "500 to 550": [6.2, 0.227, 3.8, 0.24, 6.5], "550 to 600": [5.6, 0.211, 2.9, 0.22, 5.9], "600 to 650": [4.6, 0.19, 2.0, 0.18, 4.2], "650 to 700": [3.1, 0.151, 0.9, 0.11, 2.3], "700 to 750": [2.0, 0.077, 0.3, 0.1, 1.1], "750 to 800": [1.1, 0.031, 0.1, 0.05, 0.8], "800 to 850": [0.1, 0.008, 0.0, 0.02, 0.1]}}, "dielectric_response": {"method": "Perturbation theory in r²SCAN+rVV10 by our DFT code, on a shifted 2×2×2 mesh, with the ions' part from the harmonic modes at Γ. One soft mode can dominate that part in a cell, so these are medians over every cell.", "known_error": "These weren't themselves checked against measurements. In 356 oxide cells both constants were a median 2% above those of a method in VASP, whose static constant erred by about 25% against measured oxides. That one was 1.6 to 1.8 times too high for five of nine films with much La or Zr, and only 0.4 to 0.6 of the four highest measured constants, those of Nb₂O₅, SrTa₂O₆, LaLuO₃ and a bismuth borate.", "electronic_dielectric_constant": 4.07, "static_dielectric_constant": 15.8, "mean_born_charges_e": {"Hf": 4.82, "O": -2.22, "Zn": 2.11}}, "run_times": ["r²SCAN+rVV10 relaxation, perturbation theory with a field and Allen–Feldman sums in our DFT code, 6 runs (101 to 103 atoms): 673 to 816 s each on 16 vCPUs (AMD EPYC)."]}